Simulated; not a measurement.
{"formula": "LiSm2MnS5", "space_group": "Cmc2_1", "property": "effective masses", "method": {"name": "r²SCAN without spin–orbit coupling or phonons, as the bare bands' conductivity masses, averaged over each edge's carriers at 300 K", "program": "Our DFT code and BoltzTraP2 26.3.1", "known_error": "We have no test on magnets, whose masses depend strongly on the functional."}, "notes": ["A carrier's mass is the harmonic mean over directions.", "The distance to the next band is the least at one k-point, among the states within 0.1 eV of the edge.", "The masses are averaged over magnetic domains.", "Real 4f levels, which are left out, can lie within the gap, and then take the place of a band edge.", "The moments are held in their order, which a real crystal may have lost at 300 K. Another order, even of nearly the same energy, can halve or double a heavy mass.", "The remaining notes are on the crystal's structure and ground state.", "Sm is calculated as trivalent, with its 4f electrons held in the core, so their moment and levels are left out. Its PAW file is pslibrary's, regenerated with an added f projector that was set by agreement with VASP.", "Sm's empty 4f level may really lie below the conduction band, and narrow the gap.", "r²SCAN can choose the wrong magnetic order, or give one to a crystal that really has none."], "caution": "The crystal's structure or ground state is in some doubt; see the notes after the results.", "structure": {"cell": {"a": 3.889, "b": 16.977, "c": 10.678}, "sites": [["Li", "4a", 0, 0.2225, 0], ["Sm", "4a", 0, 0.1119, 0.3068], ["Sm", "4a", 0, 0.1228, 0.6877], ["Mn", "4a", 0, 0.4075, 0.487], ["S", "4a", 0, 0.0326, 0.0631], ["S", "4a", 0, 0.2993, 0.3421], ["S", "4a", 0, 0.3138, 0.6511], ["S", "4a", 0, 0.3585, 0.9988], ["S", "4a", 0, 0.4819, 0.3015]], "relaxed_in": "r²SCAN", "starting_structure": "a calculated one from the Alexandria database"}, "values": {"electron_mass_mₑ": 0.7, "electron_masses_by_direction_mₑ": {"along c": 0.54, "along b": 0.65, "along a": 1.1}, "electron_density_of_states_mass_mₑ": 0.76, "effective_density_of_conduction_states_at_300_K_per_cm3": 1.7e+19, "distance_to_the_next_conduction_band_of_its_spin_eV": 0.69, "hole_mass_mₑ": 1.7, "hole_masses_by_direction_mₑ": {"along c": 1.3, "along b": 1.4, "along a": 3.2}, "hole_density_of_states_mass_mₑ": 1.8, "effective_density_of_valence_states_at_300_K_per_cm3": 6.3e+19, "distance_to_the_next_valence_band_of_its_spin_eV": 0.01}, "ground_state": {"method": "r²SCAN", "program": "our DFT code", "energy_above_hull_meV_per_atom": 0, "magnetic_order_without_4f_moments": "antiferromagnetic"}, "notes_on_the_results": {"notes": ["The magnetic cell is twice as large as the crystal's primitive cell. That folds the bands, so the next band can be the same one, brought from another wavevector.", "The remaining notes are on the crystal's structure and ground state.", "Without a U, the gap in r²SCAN of a compound with moments on an open d shell can be several times too narrow."]}, "run_times": {"this_property": ["Our DFT code, r²SCAN single point with band energies, 8 runs (36 atoms, 60 k-points, spin-polarised): from 67 s (bands at 32 k-points) to 13 min (bands at 160 k-points) on 16 vCPUs, summing to 49 min.", "BoltzTraP2, band interpolation and Boltzmann transport (36 atoms, 14 bands, 490 irreducible k-points): 18 s on 4 vCPUs (AMD EPYC).", "Together these used 13 vCPU-hours."]}}